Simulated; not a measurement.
{"material": "amorphous BaO on SiGe₃", "family": "amorphous insulators on silicon, germanium and other cubic channels", "design": {"channel": "SiGe3", "host": "Ba", "guest": null, "share": 0.2, "nitrogen": 0}, "what": "band alignment of amorphous BaO and SiGe₃(001), as the mean of 10 stacks", "method": "A stack is periodic, with two abrupt interfaces on SiGe₃(001), and has no native oxide, interlayer or hydrogen. No fixed charge is added. The insulator has just enough extra anions to take the electrons of the faces' cut bonds. The channel is an unstrained, ordered cell of eight atoms, and not a random alloy. The insulator was melted and quenched between the faces by the learned potential PET-MAD, with every mass set to 25 u, under restraints that keep the channel whole, its back bonds free of anions, the anions apart and the film unpolarised. Then r²SCAN relaxed it for up to about eight steps at one k-point, with the channel's inner planes held, and lined up the two sides by the potentials at their atoms. The insulator's edges are medians over 4 cells of the glass alone, which PET-MAD quenched and r²SCAN relaxed. They are from PBE0 with 1/ε∞ of exact exchange, in one snapshot of PET-MAD's zero-point and 300 K vibrations. The channel's edges are HSE06's at r²SCAN's lattice, with the valence edge raised as spin–orbit coupling raises r²SCAN's. The code is our DFT code, but for the channel's lattice and spin–orbit shift and the glass's ε∞, which are VASP's. VASP is version 6.6.1, in our patched build r9 for the channel, and our patched build r10 for the permittivity. Stacks and cells of the glass are tested by their structures, with limits of our own, and those that fail are left out of the means. A stack fails if no chain of bonds leads through its insulator, if it holds a molecule of N₂, or if it partly crystallised. A cell of the glass fails for either of the last two reasons, and also counts as partly crystallised if neighbouring cations' bond-order vectors q₆ overlap by over 0.5 on average. One with a bond between two anions is also run in r²SCAN on 2×2×2 k-points, and fails unless it has a gap of at least 0.5 eV there. Any that fail several tests are counted under only one. The method's own check against measurements was made without these tests. PET-MAD gives forces in two ways, as the gradient of its energy and by a quicker direct prediction, which needn't agree with it. The glass alone was quenched with the gradient. The stacks, and the glasses in the method's own check against measurements, were quenched with the direct forces. On average, the middles of the stacks' films are 86% as dense as the glass. The optical permittivity is from r²SCAN in VASP.", "check_against_measurements": {"summary": "This method failed its check, against internal photoemission from one group on 12 channels and photoemission from seven groups on silicon. Between channels, a change in the insulator's conduction edge over the channel's valence edge was 0.68 eV off (root mean square), where 0.5 was allowed and predicting no change gives 0.70. A change of insulator was 0.69 eV off for electrons, against 0.64, and 0.87 for holes, against 0.92. Without silica, both were about twice as far off as predicting no change. Against internal photoemission, the conduction edges of insulators other than silica lay 0.5 eV too low on silicon, on average, and 0.5 eV too high on germanium. Barriers for holes were 0.7 eV too high on average, and Al₂O₃'s and HfO₂'s on silicon 0.9 to 2.3 eV too high. Nine of the alloy channels weren't compared, SiGe among them. The channel's gap, which the barrier for electrons subtracts, is unchecked, as are the density, the permittivity and the bonds.", "properties": {}}, "caveats": ["The potential feels no long-range field, and it sets where the ions near the interface end up, and so the interface's dipole. Melting eight pairs again in r²SCAN moved their mean barriers by up to 0.7 eV, and the standard errors leave that out.", "A stack has a gap if r²SCAN gives it over 0.3 eV at its one k-point. The others are averaged in, and the mean is unsound if they are the majority.", "By our own rule, a cell is partly crystallised if its cations' strongest Bragg peak is over half a perfect crystal's. Glassy ones have 0.15 to 0.4 of it, and some lie between.", "The hybrid's gaps of these glasses can miss those of real films by about 2 eV either way. Silica's is 9.9 eV against a measured 8.9 (Afanas'ev and Stesmans, 2000)."], "percent_of_stacks_with_a_gap": 100.0, "channel_gap_ev": 0.817, "values": {"electron_barrier_ev": 1.579, "hole_barrier_ev": 1.574, "insulator_gap_ev": 3.97, "density_g_cm3": 5.281, "optical_permittivity": 3.736}, "standard_errors_of_sampling": {"electron_barrier_ev": 0.177, "hole_barrier_ev": 0.083, "insulator_gap_ev": 0.14, "density_g_cm3": 0.078, "optical_permittivity": 0.028}, "standard_deviation_between_stacks_ev": 0.249, "with_the_glass_edges_from": {"r2scan": {"electron_barrier_ev": 1.059, "hole_barrier_ev": 0.54}, "hse06": {"electron_barrier_ev": 1.236, "hole_barrier_ev": 1.216}, "dielectric_dependent_pbe0_at_rest": {"electron_barrier_ev": 1.607, "hole_barrier_ev": 1.718}}, "tests_of_the_structures": {"stacks": {"calculated": 10, "passed": 10}, "cells_of_the_glass": {"calculated": 6, "passed": 4, "partly_crystallised": 2}}, "definitions": "The barrier for holes is the channel's valence edge less the insulator's, and that for electrons is the insulator's conduction edge less the channel's. By our own rule, the glass's valence edge passes over one filled level for every 20 anions, which in oxides usually puts it 0.2 to 0.7 eV under the highest, and with nitrogen can put it further. Its conduction edge passes over up to as many empty levels that are spread over fewer than ten atoms.", "run_times": ["r²SCAN and HSE06 on the channel's crystal in our DFT code (8 atoms): 227 s on 16 vCPUs (AMD EPYC).", "melt and quench of the insulator on the channel with PET-MAD, 10 runs (210 atoms): 761 to 1,339 s each on 16 vCPUs (AMD EPYC, Intel Xeon).", "r²SCAN relaxation of the stack in our DFT code, 10 runs (210 atoms): 324 to 861 s each on 16 vCPUs (AMD EPYC, Intel Xeon).", "melt, quench and vibrations of the glass with PET-MAD, on its energy's gradient, 6 runs (88 atoms): 2,094 to 2,319 s each on 4 vCPUs (AMD EPYC).", "r²SCAN relaxation of the glass in our DFT code, 6 runs (88 atoms): 248 to 737 s each on 16 vCPUs (AMD EPYC).", "levels of the glass in our DFT code, once with HSE06 and twice with dielectric-dependent PBE0, 6 runs (88 atoms): 301 to 802 s each on 16 vCPUs (AMD EPYC, Intel Xeon)."]}